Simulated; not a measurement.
{"formula": "BiPaSi2O8", "space_group": "I-4m2", "property": "relaxed structure and formation energy", "method": {"name": "r²SCAN", "program": "dft", "known_error": "On compounds of Pa to Cm in our tests, with or without rVV10, it missed over 50 measured formation enthalpies by 0.07 to 0.08 eV per atom and 147 volumes by 2.2% on average. Its competing phases and elements may have used any of our builds. Put on one zero, their energies agreed within 0.13 meV per atom in nine of ten, but about one magnetic run in fifty ended in another state."}, "notes": ["A learned potential took the relaxation's first steps, and DFT finished it. No distortion of lower symmetry was looked for, except any that an order of spins or orbitals brings, so the crystal may be unstable against one.", "The values with spin–orbit coupling rest on a further run, with no atom moved. All the others leave it out. With Pa to Cm we haven't tested the coupling's effect on the formation energy against measurement, and it can differ much between functionals and between programs.", "The hull is built from a list of measured and predicted phases of these elements, in the same method. Most of those were relaxed by a learned potential and then loosely by DFT, which in a few left the potential's cell as it was.", "In our tests the cohesive energies of Th to Cm missed by up to 1 eV per atom.", "Without spin–orbit coupling, which lowers free atoms of Tl, Pb, Bi and Po, the cohesive energy is too high.", "A label such as Si1 counts that element's sites, in the structure's order.", "Our list of phases has no other structure of this formula, so none was compared.", "Few compounds of Pa have been made, so a missing competing phase is likelier than usual.", "Protactinium has no stable isotope, so this crystal is radioactive.", "Where empty 5f levels set the gap, that in r²SCAN can be far narrower than a hybrid functional's, and we haven't tested it against measurement.", "With spin–orbit coupling a gap in r²SCAN is usually too narrow, so it needn't be nearer the real one than the gap without."], "structure": {"cell": {"a": 7.021, "c": 6.22}, "sites": [["Bi", "2a", 0, 0, 0], ["Pa", "2c", 0, 0.5, 0.25], ["Si", "2b", 0, 0, 0.5], ["Si", "2d", 0, 0.5, 0.75], ["O", "8i", 0.1849, 0, 0.6614], ["O", "8i", 0.3279, 0, 0.074]], "relaxed_in": "r²SCAN", "before_relaxation": {"source": "a calculated one from the Alexandria database", "space_group": "I-4m2", "cell": {"a": 7.081, "c": 6.26}, "sites": [["Bi", "2a", 0, 0, 0], ["Pa", "2c", 0, 0.5, 0.25], ["Si", "2b", 0, 0, 0.5], ["Si", "2d", 0, 0.5, 0.75], ["O", "8i", 0.1852, 0, 0.6623], ["O", "8i", 0.3283, 0, 0.0726]]}}, "values": {"formation_energy_eV_per_atom": -2.897, "energy_above_hull_meV_per_atom": 36, "cohesive_energy_eV_per_atom": 6.29, "band_gap_eV": 2.41, "gap_is_direct": false, "least_direct_gap_eV": 2.5, "density_g_per_cm3": 6.76, "volume_Å3_per_atom": 12.78, "magnetic_order": "none", "formation_energy_with_spin_orbit_eV_per_atom": -2.856, "band_gap_with_spin_orbit_eV": 2.19, "least_direct_gap_with_spin_orbit_eV": 2.26, "dimensions_of_bonding": 3, "is_polar": false, "nearest_neighbours_Å": {"Si–O": 1.63, "Pa–O": 2.28, "Bi–O": 2.35}, "neighbours": {"Bi": "8 O (4 at 2.35 and 4 at 2.47 Å)", "Pa": "8 O (4 at 2.28 and 4 at 2.35 Å) [distorted PaO₈ triangular dodecahedron]", "Si1": "4 O at 1.64 Å [SiO₄ tetrahedron, angles 105 to 112°]", "Si2": "4 O at 1.63 Å [SiO₄ tetrahedron, angles 96 to 117°]", "O1": "1 Si at 1.64 Å, 1 Pa at 2.28 Å and 1 Bi at 2.47 Å", "O2": "1 Si at 1.63 Å, 1 Bi at 2.35 Å and 1 Pa at 2.35 Å"}, "shortest_distances_of_other_pairs_Å": {"Bi–Si": 3.11, "Pa–Si": 3.11, "Bi–Pa": 3.84, "Si–Si": 3.84}, "lowest_mixture_of_other_formulas": [{"formula": "SiO2", "space_group": "P3_221", "share_of_atoms": 0.5, "formation_energy_eV_per_atom": -3.021, "structure_is_from": "the Materials Project"}, {"formula": "BiPaO4", "space_group": "R-3m", "share_of_atoms": 0.5, "formation_energy_eV_per_atom": -2.845, "structure_is_from": "our own calculations"}], "energy_above_that_mixture_meV_per_atom": 36}, "notes_on_the_results": {"notes": ["Through its 8 O, Bi shares edges with 4 Pa and 2 Si, and corners with 4 Si. Through its 8 O, Pa shares edges with 4 Bi and 2 Si, and corners with 4 Si. Through its 4 O, Si1 shares edges with 2 Bi, and corners with 4 Pa. Through its 4 O, Si2 shares edges with 2 Pa, and corners with 4 Bi.", "The formation energy is relative to rhombohedral Bi, tetragonal Pa, diamond Si and O₂ molecules.", "No moments survive from a start with parallel spins.", "The band gap is indirect, from the zone-boundary point k = (0.5, 0.5, 0) to the zone-boundary point k = (0.5, 0.5, 0.5). The least direct gap lies at the zone-boundary point k = (0.5, 0.5, 0). Here k is in the reciprocal axes of the conventional cell."]}, "run_times": {"relaxation_and_ground_state": ["The learned potential PET-MAD, first guess at the structure, which DFT may not use (12 atoms): 14 s on 4 vCPUs (Intel Xeon).", "r²SCAN single point, 3 runs (12 atoms): from 7 s (45 k-points) to 16 s (256 k-points) on 4 vCPUs (Intel Xeon), summing to 39 s.", "r²SCAN relaxation (12 atoms, 4×4×4 k-mesh, 5 steps): 15 s on 4 vCPUs (Intel Xeon).", "r²SCAN single point with band energies, 3 runs (12 atoms, 4×4×4 k-mesh): from 13 s (bands at 35 k-points) to 15 s (bands at 34 k-points) on 4 vCPUs (Intel Xeon), summing to 43 s.", "r²SCAN+SOC single point with band energies (12 atoms, 45 k-points, bands at 10 k-points): 18 s on 4 vCPUs (Intel Xeon).", "r²SCAN+SOC single point with band energies (12 atoms, 45 k-points, with a search for the band edges over many further k-points): 17 s on 16 vCPUs (Intel Xeon).", "Together these used 13 vCPU-minutes."]}}